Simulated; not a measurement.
{"formula": "LiCaSi2", "space_group": "Pnma", "property": "surface energy and work function", "of": {"face": "(1 0 2)", "termination": "Ca, with Ca at 0.19 Å and Li at 0.57 Å beneath it as cut"}, "method": {"name": "r²SCAN on a slab", "program": "dft", "known_error": "In our r²SCAN tests, work functions were 0.2 eV too low on average and up to 0.7 (37 faces of 16 crystals), and five elements' mean surface energies within 21% of measurement; compounds' are untested."}, "notes": ["The surface stress is rough: in our test on one face of a metal, it went from 0.8 to 1.9 N/m with the mesh and the thickness.", "The cut breaks 16.5 Ca–Si (3.08 to 3.30 Å), 16.5 Li–Ca (3.45 to 3.50 Å), 5.5 Li–Si (2.65 to 2.66 Å) and 2.7 Li–Li (3.05 Å) bonds per nm², for the two new faces together.", "The slab is bare and stoichiometric. A learned potential (PET-OMat) chose its cut and starting positions, from which r²SCAN relaxed it. A reconstruction may have been missed, and no other thickness was tried."], "values": {"surface_energy_J_per_m2": 0.66, "work_function_eV": 2.78, "tensile_surface_stress_averaged_over_directions_N_per_m": 0.1, "outer_atoms_move_out_from_slab_middle_A": {"Ca": -0.31}}, "structure": {"cell": {"a": 7.953, "b": 3.802, "c": 10.638}, "sites": [["Li", "4c", 0.0011, 0.25, 0.1119], ["Ca", "4c", 0.3671, 0.25, 0.8641], ["Si", "4c", 0.2688, 0.25, 0.5685], ["Si", "4c", 0.3328, 0.25, 0.1734]], "relaxed_in": "r²SCAN", "starting_structure": "a measured one from the Crystallography Open Database", "slab": {"atoms": 48, "thickness_A": 13.3, "surface_cell": {"a": 3.8, "b": 19.14, "gamma": 90.0}}}, "ground_state": {"method": "r²SCAN", "program": "dft", "energy_above_hull_meV_per_atom": 0, "magnetic_order": "none"}, "run_times": {"this_property": ["The learned potential PET-OMat, first guess at the structure, which DFT may not use (16 atoms): 11 s on 4 vCPUs (Intel Xeon).", "The learned potential PET-OMat, screening and relaxations of candidate slabs, 3 runs (at most 112 atoms): from 39 s (1 face) to 4.3 min (14 faces) on 16 vCPUs (AMD EPYC), summing to 6.2 min.", "r²SCAN relaxation in a fixed cell, 5 runs (cell with vacuum): from 14 s (16 atoms, 50 k-points, 5 steps) to 46 s (32 atoms, 40 k-points, 5 steps) on 16 vCPUs (Intel Xeon), summing to 2.8 min.", "r²SCAN single point, 8 runs: from 9 s (16 atoms, 105 k-points, cell with vacuum) to 77 s (32 atoms, 90 k-points, cell with vacuum) on 16 vCPUs, summing to 4.4 min.", "Together these used 3.6 vCPU-hours.", "These runs were for 5 cuts of its faces together."]}}